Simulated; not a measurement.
{"formula": "Fe6Ge2P", "space_group": "P-62m", "property": "orbital make-up of the electronic states", "method": {"name": "r²SCAN, with Löwdin's projections of the states", "program": "our DFT code", "known_error": "In our tests on 61 crystals, our DFT code and VASP agreed within 0.05 eV on a centre and 1 point on a share nine times in ten, but another choice of orbitals often changes a share by 10 to 60% of itself, and typically moves a centre by 0.1 eV, or by 0.3 for an early metal's d and 0.7 for a metal's p."}, "notes": ["Our DFT code projects the states on free atoms' orbitals, made orthogonal by Löwdin's method, and our own script averages over energy, so counts and shares are approximate.", "A shell's centre is the mean energy of the middle 80% of its filled states, over all its element's atoms, and its marks are the means around their 10% and 90% points. Its count includes its share of the bonds, so a formally empty shell has one too.", "Energies are from the Fermi level, and states are counted down to −12 eV, or −17 for Ge 4s, Ge 4p and P 3p. A shell may have gaps between its marks, so its centre is a mean and needn't be a level. Weight in a distant band can pull a mark far out, and the centre too.", "Densities of states are of both spins, and are converged to about 5%, except beside narrow peaks and in dips. Those at the Fermi level are averaged over about 0.1 eV, so beside a steep edge they take in its tail.", "The rest of the states lies in shells that aren't named, such as most elements' outer s, or in no orbital, as between the atoms. Most metals' empty p shells aren't projected on, so their neighbours' counts and shares take in part of that weight.", "The remaining notes are on the crystal's structure and ground state.", "r²SCAN puts the magnetic metals Cr, Fe and Co too low in energy beside many of their compounds, so one that has been made can seem unstable, most of all where that element is among its competing phases.", "r²SCAN can give a metal moments that are too large, or that the real one lacks, and can choose the wrong order."], "structure": {"cell": {"a": 6.357, "c": 3.08}, "sites": [["Fe", "3f", 0.2516, 0, 0], ["Fe", "3g", 0.6124, 0, 0.5], ["Ge", "2c", "1/3", "2/3", 0], ["P", "1b", 0, 0, 0.5]], "relaxed_in": "r²SCAN", "starting_structure": "a guess, made by putting other elements into another crystal's structure, and relaxing or resizing it with learned potentials"}, "values": {"filled_shells": {"Fe 3d": {"electrons_per_atom": 6.9, "centre_eV": -3.04, "lower_mark_eV": -5.3, "upper_mark_eV": -1.1}, "Ge 4s": {"electrons_per_atom": 1.5, "centre_eV": -10.37, "lower_mark_eV": -12.1, "upper_mark_eV": -5.2}, "Ge 4p": {"electrons_per_atom": 3.2, "centre_eV": -4.84, "lower_mark_eV": -7.7, "upper_mark_eV": -2.0}, "P 3p": {"electrons_per_atom": 3.7, "centre_eV": -6.4, "lower_mark_eV": -8.0, "upper_mark_eV": -3.4}}, "states_at_the_fermi_level_per_eV_per_atom": 0.5, "mean_states_per_eV_per_atom_in_ranges_from_the_fermi_level": {"−1.5 to 0 eV": 0.52, "−0.3 to 0 eV": 0.41, "0 to 0.3 eV": 0.77, "0 to 1.5 eV": 1.06}, "shares_at_the_fermi_level_percent": {"Fe 3d": 81, "Ge 4p": 9, "P 3p": 4, "Ge 4s": 2, "the rest": 5}, "states_at_the_fermi_level_per_eV_per_atom_of_its_element": {"Fe 3d": 0.61, "Ge 4s": 0.044, "Ge 4p": 0.2, "P 3p": 0.17}}, "ground_state": {"method": "r²SCAN", "program": "our DFT code", "energy_above_hull_meV_per_atom": 48, "magnetic_order": "ferromagnetic"}, "notes_on_the_results": {"notes": ["Within 1.5 eV of the Fermi level the density of states, per eV and atom and averaged over about 0.1 eV, is highest (1.39) at +0.85 eV. Within 1.5 eV of the Fermi level it is lowest (0.25) at −0.45 eV."]}, "run_times": {"this_property": ["Our DFT code, r²SCAN single point with density of states (9 atoms, 588 k-points, 3,024-point k-mesh for the density of states, spin-polarised): 50 s on 16 vCPUs (AMD EPYC)."]}}